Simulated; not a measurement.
{"formula": "Cu3Ga3Te4Se2", "space_group": "C2", "property": "point defect", "of": {"defect": "Co on Cu's site", "site": ["Cu", "4c", 0.1253, 0.5145, 0.3844]}, "method": {"name": "HSE06 supercell at one k-point, with the atoms held where r²SCAN+rVV10 left them after a search in PBEsol, and corrected for its size", "program": "VASP 6.6.1, with our DFT code for the band gap and the permittivities, and pydefect 0.10.1 for the correction", "known_error": "Twelve levels of V to Ni in five semiconductors, none an oxide or halide, lay 0.2 eV too near the valence band on average and up to 0.75."}, "notes": ["Charges from +4 to −2 were calculated, in a supercell of 96 atoms whose images lie 11.7 Å apart. There, at one mean-value k-point, away from Γ, VASP relaxed 39 defect structures with PBEsol, and then, with r²SCAN+rVV10, the best at each charge that the defect held. A relaxation stops, often at its first step in the second functional, once it is predicted to gain under 4 meV more in the first or 8 meV in the second, and that gain is counted. One that runs out of steps may have up to 50 meV left. The size correction (after Kumagai and Oba) uses a static permittivity of 12.6 to 13.5 by axis. Of three sites it is on the one that is lowest at a charge of +2, by 0.04 and 0.07 eV in PBEsol. Its other charges were started only there, and on another site its levels may differ.", "The remaining notes are on the crystal's structure and ground state.", "r²SCAN+rVV10 puts Cu's and Ag's filled d levels too high, so such a compound's gap is typically 0.6 to 1.1 eV too narrow, and can close.", "With spin–orbit coupling a gap in r²SCAN+rVV10 is usually too narrow, so it needn't be nearer the real one than the gap without."], "caution": "Some of these results are doubtful; see the notes after them.", "structure": {"cell": {"a": 35.382, "b": 5.875, "c": 5.86, "beta": 99.27}, "sites": [["Cu", "4c", 0.0363, 0, 0.2854], ["Cu", "4c", 0.1253, 0.5145, 0.3844], ["Cu", "4c", 0.2057, 0.5201, 0.9399], ["Ga", "4c", 0.0385, 0.498, 0.7887], ["Ga", "4c", 0.1246, 0.9961, 0.865], ["Ga", "4c", 0.2066, 0.9907, 0.4686], ["Te", "4c", 0.0812, 0.2501, 0.5629], ["Te", "4c", 0.0811, 0.7529, 0.0913], ["Te", "4c", 0.1663, 0.2633, 0.1652], ["Te", "4c", 0.2499, 0.2538, 0.7637], ["Se", "2a", 0, 0.2501, 0], ["Se", "2b", 0, 0.7478, 0.5], ["Se", "4c", 0.1649, 0.7494, 0.6637]], "relaxed_in": "r²SCAN+rVV10", "starting_structure": "a calculated one from the Materials Project"}, "values": {"stable_charges": null, "transition_levels": null}, "ground_state": {"method": "r²SCAN+rVV10", "program": "our DFT code", "energy_above_hull_meV_per_atom": 17, "magnetic_order": "none"}, "notes_on_the_results": {"notes": ["VASP then ran HSE06 on five of the defect's structures and on the perfect cell, with the atoms held. Those are the states that were stable in r²SCAN or might become so, with any other spin that lay lowest in PBEsol but that neither of the two could hold, and the hybrid hasn't tested any other charge. The valence-band top is the perfect cell's highest level, moved by r²SCAN's step from its k-point to the true top, and the gap of 1.3 eV is HSE06's by our DFT code. These values leave out spin–orbit coupling, which narrows the ground state's gap by 0.13 eV.", "Its levels in HSE06 aren't settled, since not every run finished soundly.", "Counting from the valence-band top, the study from r²SCAN+rVV10's energies, in the same gap, has (+1/0) at 0.44 eV.", "These further numbers aren't settled. By HSE06's own states, at +2, +1 and 0, (+1/0) lies 0.43 eV above the valence-band top.", "The remaining notes are on the crystal's structure and ground state.", "The ground state's band edges weren't searched for again with spin–orbit coupling, so its gap with that may be too wide."]}, "run_times": {"this_property": ["Our DFT code, r²SCAN single point (24 atoms, 20 k-points): 29 s on 4 vCPUs (AMD EPYC 9R45).", "Our DFT code, r²SCAN single point (24 atoms, 80 k-points): 26 s on 16 vCPUs (AMD EPYC).", "Our DFT code, r²SCAN single point with band energies, 3 runs (24 atoms): from 54 s (35 k-points, bands at 4 k-points) to 5.1 min (42 k-points, bands at 62 k-points) on 4 vCPUs (Intel Xeon), summing to 7.1 min.", "Our DFT code, HSE06 single point with band energies (24 atoms, 25 k-points, bands at 1 k-point): 7.7 min on 32 vCPUs (Intel Xeon).", "Our DFT code, r²SCAN DFPT Γ-point phonons, permittivity and Born charges with their ground state (24 atoms, 80 k-points, further k-points of its own for the field's response): 12 min on 16 vCPUs (AMD EPYC).", "pydefect, finite-size charge corrections, 41 runs: 2 to 4 s each on 4 vCPUs (Intel Xeon), summing to 90 s.", "Its runs, timed or not, include those on the perfect crystal, and the semilocal search for the defect's structures."]}}